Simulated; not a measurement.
{"material": "amorphous Ta₀.₉Si₀.₁O₂.₄₅ on InGaAs₂", "family": "amorphous insulators on silicon, germanium and other cubic channels", "design": {"channel": "InGaAs2", "host": "Ta", "guest": "Si", "share": 0.1, "nitrogen": 0}, "what": "one periodic stack of amorphous Ta₀.₉Si₀.₁O₂.₄₅ and InGaAs₂(001), with two interfaces", "formula": "Ga24In24Ta36As40O110Si4", "method": "A stack is periodic, with two abrupt interfaces on InGaAs₂(001), and has no native oxide, interlayer, hydrogen or fixed charge. Both of the channel's faces end in Ga and In. The insulator has just enough extra anions to take the electrons of the faces' cut bonds. The channel is an unstrained, ordered cell of eight atoms, and not a random alloy. The insulator was melted and quenched between the faces by the learned potential PET-MAD, with every mass set to 25 u, under restraints that keep the channel whole, its back bonds free of anions, the anions apart and the film unpolarised. Then r²SCAN relaxed it for up to about eight steps at one k-point, with the channel's inner planes held, and lined up the two sides by the potentials at their atoms. The insulator's edges are medians over 6 cells of the glass alone, which PET-MAD quenched and r²SCAN relaxed. They are from PBE0 with 1/ε∞ of exact exchange, in one snapshot of PET-MAD's zero-point and 300 K vibrations. The channel's edges are HSE06's at r²SCAN's lattice, with the valence edge raised as spin–orbit coupling raises r²SCAN's. The code is our DFT code, but for the channel's lattice and spin–orbit shift and the glass's ε∞, which are VASP's.", "check_against_measurements": {"summary": "This method failed its check, against internal photoemission from one group on 12 channels and photoemission from seven groups on silicon. Between channels, a change in the insulator's conduction edge over the channel's valence edge was 0.68 eV off (root mean square), where 0.5 was allowed and predicting no change gives 0.70. A change of insulator was 0.69 eV off for electrons, against 0.64, and 0.87 for holes, against 0.92. Without silica, both were about twice as far off as predicting no change. Against internal photoemission, the conduction edges of insulators other than silica lay 0.5 eV too low on silicon, on average, and 0.5 eV too high on germanium. Barriers for holes were 0.7 eV too high on average, and Al₂O₃'s and HfO₂'s on silicon 0.9 to 2.3 eV too high. Nine of the alloy channels weren't compared, SiGe among them. The channel's gap, which the barrier for electrons subtracts, is unchecked, as are the density, the permittivity and the bonds.", "properties": {}}, "caveats": ["The potential feels no long-range field, and it sets where the ions near the interface end up, and so the interface's dipole. Melting eight pairs again in r²SCAN moved their mean barriers by up to 0.7 eV, and the standard errors leave that out.", "A stack has a gap if r²SCAN gives it over 0.3 eV at its one k-point. The others are averaged in, and the mean is unsound if they are the majority.", "By our own rule, a cell is partly crystallised if its cations' strongest Bragg peak is over half a perfect crystal's. Glassy ones have 0.15 to 0.4 of it, and some lie between.", "The hybrid's gaps of these glasses can miss those of real films by about 2 eV either way. Silica's is 9.9 eV against a measured 8.9 (Afanas'ev and Stesmans, 2000)."], "this_stack": {"electron_barrier_ev": 2.14, "hole_barrier_ev": 3.128, "r2scan_gap_at_one_k_point_ev": 1.403}, "mean_of_all_stacks": {"electron_barrier_ev": 1.94, "hole_barrier_ev": 3.328, "percent_with_a_gap": 100.0}, "partly_crystallised": false, "strongest_bragg_peak_of_the_cations": 0.22, "mean_atom_of_the_channel_faces": {"bonds_to_insulator_anions": 2.25, "bonds_to_insulator_cations": 0.0, "bonds_along_the_face": 0.0, "share_with_under_four_bonds": 0.062}, "largest_force_left_ev_angstrom": 0.112, "quench_ps": 13.8, "structure_from_learned_potential": {"lattice_angstrom": [[11.782, 0.0, 0.0], [0.0, 11.782, 0.0], [0.0, 0.0, 33.822]], "sites_fractional": [["Ga", 0.9757, 0.0078, 0.4305], ["In", 0.2521, 0.2661, 0.4316], ["Ga", 0.978, 0.4975, 0.4356], ["In", 0.1829, 0.7084, 0.4274], ["Ga", 0.52, 0.9845, 0.4397], ["In", 0.7768, 0.3289, 0.4437], ["Ga", 0.4537, 0.5062, 0.4386], ["In", 0.7883, 0.7921, 0.4265], ["As", 0.104, 0.3773, 0.3898], ["As", 0.3942, 0.1223, 0.3989], ["As", 0.1029, 0.8822, 0.3902], ["As", 0.3644, 0.6303, 0.3898], ["As", 0.605, 0.396, 0.3983], ["As", 0.8673, 0.1528, 0.3934], ["As", 0.6175, 0.877, 0.3886], ["As", 0.8914, 0.6335, 0.3876], ["Ga", 0.9953, 0.2472, 0.3476], ["In", 0.2563, 0.0024, 0.3508], ["Ga", 0.0026, 0.7535, 0.3448], ["In", 0.2441, 0.4943, 0.3463], ["Ga", 0.5038, 0.2527, 0.3522], ["In", 0.7538, 0.0105, 0.3486], ["Ga", 0.4977, 0.7504, 0.3479], ["In", 0.7474, 0.5034, 0.3494], ["As", 0.1151, 0.125, 0.3048], ["As", 0.385, 0.375, 0.3048], ["As", 0.1151, 0.625, 0.3048], ["As", 0.385, 0.875, 0.3048], ["As", 0.6151, 0.125, 0.3048], ["As", 0.885, 0.375, 0.3048], ["As", 0.6151, 0.625, 0.3048], ["As", 0.885, 0.875, 0.3048], ["Ga", 0.0, 0.0, 0.2613], ["In", 0.25, 0.25, 0.2613], ["Ga", 0.0, 0.5, 0.2613], ["In", 0.25, 0.75, 0.2613], ["Ga", 0.5, 0.0, 0.2613], ["In", 0.75, 0.25, 0.2613], ["Ga", 0.5, 0.5, 0.2613], ["In", 0.75, 0.75, 0.2613], ["As", 0.1151, 0.375, 0.2177], ["As", 0.385, 0.125, 0.2177], ["As", 0.1151, 0.875, 0.2177], ["As", 0.385, 0.625, 0.2177], ["As", 0.6151, 0.375, 0.2177], ["As", 0.885, 0.125, 0.2177], ["As", 0.6151, 0.875, 0.2177], ["As", 0.885, 0.625, 0.2177], ["Ga", 0.0, 0.25, 0.1742], ["In", 0.25, 0.0, 0.1742], ["Ga", 0.0, 0.75, 0.1742], ["In", 0.25, 0.5, 0.1742], ["Ga", 0.5, 0.25, 0.1742], ["In", 0.75, 0.0, 0.1742], ["Ga", 0.5, 0.75, 0.1742], ["In", 0.75, 0.5, 0.1742], ["As", 0.1151, 0.125, 0.1306], ["As", 0.385, 0.375, 0.1306], ["As", 0.1151, 0.625, 0.1306], ["As", 0.385, 0.875, 0.1306], ["As", 0.6151, 0.125, 0.1306], ["As", 0.885, 0.375, 0.1306], ["As", 0.6151, 0.625, 0.1306], ["As", 0.885, 0.875, 0.1306], ["Ga", 0.9992, 0.0056, 0.0888], ["In", 0.2391, 0.2569, 0.087], ["Ga", 0.9976, 0.5033, 0.0873], ["In", 0.2546, 0.7462, 0.0856], ["Ga", 0.4986, 0.0051, 0.0862], ["In", 0.7564, 0.2422, 0.0857], ["Ga", 0.5014, 0.5021, 0.0874], ["In", 0.7532, 0.7439, 0.0864], ["As", 0.1108, 0.386, 0.042], ["As", 0.3741, 0.1312, 0.0452], ["As", 0.1179, 0.8852, 0.047], ["As", 0.39, 0.6224, 0.0404], ["As", 0.6209, 0.3781, 0.0478], ["As", 0.9044, 0.1292, 0.0404], ["As", 0.6273, 0.8811, 0.0428], ["As", 0.8759, 0.6094, 0.0417], ["Ga", 0.0068, 0.2742, 0.9889], ["In", 0.2624, 0.9897, 0.9997], ["Ga", 0.0052, 0.7448, 0.0121], ["In", 0.2803, 0.4668, 0.9986], ["Ga", 0.4935, 0.2647, 0.0078], ["In", 0.8095, 0.9573, 0.0045], ["Ga", 0.5137, 0.7526, 0.0021], ["In", 0.735, 0.4801, 0.9914], ["O", 0.9546, 0.1691, 0.9502], ["O", 0.9006, 0.7675, 0.8624], ["Ta", 0.8545, 0.5591, 0.7193], ["O", 0.5366, 0.9348, 0.7736], ["Ta", 0.7806, 0.6138, 0.5081], ["O", 0.3658, 0.1949, 0.6407], ["O", 0.0784, 0.6548, 0.6344], ["O", 0.7169, 0.1389, 0.9254], ["O", 0.0108, 0.2554, 0.7142], ["O", 0.0756, 0.0889, 0.4635], ["O", 0.5355, 0.7843, 0.9459], ["O", 0.0204, 0.4746, 0.5427], ["Ta", 0.6812, 0.327, 0.7549], ["O", 0.5005, 0.7047, 0.7267], ["O", 0.0335, 0.2473, 0.7945], ["O", 0.6083, 0.6546, 0.8809], ["O", 0.5607, 0.3085, 0.7159], ["O", 0.159, 0.2755, 0.9651], ["Ta", 0.4333, 0.8047, 0.6006], ["O", 0.2062, 0.892, 0.8542], ["Ta", 0.8372, 0.2453, 0.9248], ["O", 0.9528, 0.4592, 0.6869], ["O", 0.5792, 0.5699, 0.6636], ["O", 0.012, 0.2571, 0.5494], ["O", 0.1045, 0.8262, 0.9191], ["O", 0.728, 0.6622, 0.7211], ["Ta", 0.62, 0.7153, 0.6841], ["Ta", 0.3811, 0.6534, 0.8832], ["O", 0.765, 0.9939, 0.6203], ["O", 0.3328, 0.3507, 0.9023], ["Ta", 0.9826, 0.7834, 0.6517], ["Ta", 0.7229, 0.0901, 0.516], ["O", 0.2928, 0.7251, 0.609], ["O", 0.8741, 0.1334, 0.5007], ["O", 0.8401, 0.4957, 0.4637], ["O", 0.5726, 0.4363, 0.8692], ["O", 0.9419, 0.6554, 0.5096], ["Si", 0.1588, 0.7338, 0.6064], ["O", 0.8967, 0.7875, 0.7788], ["Ta", 0.385, 0.7516, 0.4933], ["O", 0.6376, 0.6432, 0.9843], ["O", 0.5794, 0.8694, 0.5871], ["O", 0.9694, 0.3876, 0.6113], ["Ta", 0.2993, 0.3319, 0.6216], ["O", 0.5663, 0.1521, 0.9804], ["Ta", 0.4451, 0.9288, 0.6806], ["O", 0.518, 0.0113, 0.9215], ["O", 0.8516, 0.3414, 0.9737], ["Ta", 0.6424, 0.0206, 0.7424], ["O", 0.126, 0.7037, 0.5602], ["O", 0.4213, 0.8139, 0.8788], ["O", 0.6352, 0.1641, 0.7662], ["Ta", 0.5026, 0.5129, 0.6182], ["Si", 0.9574, 0.2155, 0.7564], ["O", 0.2423, 0.5063, 0.5234], ["O", 0.43, 0.5778, 0.8376], ["O", 0.4377, 0.5504, 0.9206], ["O", 0.0161, 0.4084, 0.924], ["O", 0.8977, 0.2078, 0.6463], ["Ta", 0.9316, 0.8136, 0.9153], ["Ta", 0.9015, 0.6631, 0.8171], ["O", 0.6887, 0.267, 0.4915], ["O", 0.967, 0.9677, 0.9034], ["O", 0.2044, 0.5049, 0.9417], ["Ta", 0.0484, 0.2037, 0.8487], ["O", 0.1972, 0.2706, 0.4932], ["O", 0.0957, 0.8951, 0.7695], ["O", 0.9202, 0.8376, 0.9761], ["O", 0.7482, 0.7093, 0.554], ["O", 0.6687, 0.4967, 0.5159], ["O", 0.6675, 0.1828, 0.5571], ["Ta", 0.6675, 0.6931, 0.9303], ["O", 0.5586, 0.7029, 0.8019], ["O", 0.9097, 0.2066, 0.8732], ["Ta", 0.4108, 0.8917, 0.929], ["O", 0.437, 0.382, 0.6558], ["O", 0.1279, 0.3372, 0.8626], ["Ta", 0.9395, 0.9192, 0.75], ["Ta", 0.9095, 0.5037, 0.9029], ["Ta", 0.0029, 0.3303, 0.6633], ["Si", 0.5776, 0.1326, 0.9338], ["O", 0.8915, 0.8093, 0.6091], ["O", 0.4761, 0.3534, 0.5286], ["O", 0.2287, 0.7268, 0.4881], ["Si", 0.9472, 0.3725, 0.5649], ["O", 0.6237, 0.4076, 0.9494], ["O", 0.1129, 0.8543, 0.6251], ["O", 0.9189, 0.6734, 0.686], ["O", 0.6152, 0.0423, 0.4782], ["O", 0.4251, 0.8716, 0.4611], ["O", 0.3109, 0.7383, 0.9369], ["O", 0.9942, 0.6515, 0.922], ["Ta", 0.092, 0.6006, 0.5197], ["O", 0.6253, 0.2144, 0.6372], ["O", 0.7753, 0.954, 0.7572], ["O", 0.4001, 0.8087, 0.5432], ["O", 0.7131, 0.7053, 0.4731], ["O", 0.3598, 0.8855, 0.7214], ["O", 0.4116, 0.3628, 0.9754], ["O", 0.2254, 0.6369, 0.8774], ["Ta", 0.3148, 0.3693, 0.5184], ["Ta", 0.7367, 0.8407, 0.5877], ["O", 0.9672, 0.32, 0.4625], ["Ta", 0.5028, 0.2338, 0.6715], ["O", 0.7643, 0.8172, 0.924], ["O", 0.874, 0.9172, 0.4535], ["O", 0.492, 0.086, 0.6968], ["Ta", 0.4666, 0.7881, 0.7703], ["O", 0.7532, 0.9555, 0.5438], ["O", 0.4591, 0.6174, 0.479], ["Ta", 0.5958, 0.555, 0.8323], ["O", 0.0726, 0.0456, 0.8401], ["O", 0.0764, 0.6955, 0.8144], ["O", 0.7894, 0.5807, 0.9339], ["O", 0.1289, 0.6792, 0.9877], ["O", 0.4777, 0.7767, 0.6564], ["Ta", 0.4968, 0.3909, 0.9185], ["O", 0.503, 0.6498, 0.592], ["O", 0.6025, 0.898, 0.6988], ["O", 0.3589, 0.3939, 0.4606], ["O", 0.1457, 0.1504, 0.8973], ["O", 0.9606, 0.8929, 0.6962], ["O", 0.9512, 0.5377, 0.8516], ["O", 0.956, 0.0778, 0.7547], ["O", 0.6002, 0.4174, 0.5916], ["O", 0.8051, 0.3845, 0.8951], ["O", 0.4008, 0.8841, 0.9869], ["O", 0.9197, 0.5645, 0.7679], ["O", 0.1627, 0.3355, 0.6501], ["O", 0.2742, 0.2924, 0.5685], ["Ta", 0.1733, 0.8119, 0.808], ["O", 0.0966, 0.5749, 0.4603], ["O", 0.8325, 0.2704, 0.7638], ["O", 0.6264, 0.4312, 0.7914], ["Ta", 0.1832, 0.3496, 0.9167], ["Ta", 0.127, 0.9894, 0.8921], ["O", 0.7522, 0.6085, 0.8232], ["Ta", 0.7612, 0.1273, 0.6462], ["O", 0.733, 0.097, 0.6976], ["Ta", 0.6466, 0.3505, 0.5394], ["O", 0.3468, 0.4787, 0.6026], ["O", 0.5199, 0.2306, 0.9078], ["O", 0.3833, 0.9432, 0.6282], ["O", 0.7023, 0.7636, 0.64], ["Ta", 0.0202, 0.2089, 0.4953], ["O", 0.814, 0.3723, 0.554], ["O", 0.3156, 0.7622, 0.7904], ["Ta", 0.1653, 0.6704, 0.9338], ["O", 0.7495, 0.4317, 0.7193], ["O", 0.2664, 0.9787, 0.931]]}, "structure_after_r2scan": {"lattice_angstrom": [[11.782, 0.0, 0.0], [0.0, 11.782, 0.0], [0.0, 0.0, 33.822]], "sites_fractional": [["Ga", 0.9792, 0.998, 0.4323], ["In", 0.2534, 0.2591, 0.4319], ["Ga", 0.9822, 0.5015, 0.4319], ["In", 0.1892, 0.7032, 0.4276], ["Ga", 0.5202, 0.9791, 0.439], ["In", 0.7909, 0.3136, 0.4428], ["Ga", 0.4617, 0.4967, 0.4392], ["In", 0.7869, 0.791, 0.4276], ["As", 0.104, 0.371, 0.3906], ["As", 0.3966, 0.1199, 0.3985], ["As", 0.106, 0.8761, 0.3909], ["As", 0.3699, 0.6247, 0.3907], ["As", 0.6116, 0.386, 0.3997], ["As", 0.8736, 0.1441, 0.3935], ["As", 0.6175, 0.8721, 0.3882], ["As", 0.8902, 0.6359, 0.3867], ["Ga", 0.9946, 0.245, 0.347], ["In", 0.256, 0.0019, 0.3511], ["Ga", 0.0039, 0.7542, 0.3444], ["In", 0.2435, 0.4931, 0.3469], ["Ga", 0.5053, 0.2524, 0.3519], ["In", 0.7524, 0.008, 0.3486], ["Ga", 0.4964, 0.7477, 0.3475], ["In", 0.7449, 0.5006, 0.35], ["As", 0.1151, 0.125, 0.3048], ["As", 0.385, 0.375, 0.3048], ["As", 0.1151, 0.625, 0.3048], ["As", 0.385, 0.875, 0.3048], ["As", 0.6151, 0.125, 0.3048], ["As", 0.885, 0.375, 0.3048], ["As", 0.6151, 0.625, 0.3048], ["As", 0.885, 0.875, 0.3048], ["Ga", 0.0, 0.0, 0.2613], ["In", 0.25, 0.25, 0.2613], ["Ga", 0.0, 0.5, 0.2613], ["In", 0.25, 0.75, 0.2613], ["Ga", 0.5, 0.0, 0.2613], ["In", 0.75, 0.25, 0.2613], ["Ga", 0.5, 0.5, 0.2613], ["In", 0.75, 0.75, 0.2613], ["As", 0.1151, 0.375, 0.2177], ["As", 0.385, 0.125, 0.2177], ["As", 0.1151, 0.875, 0.2177], ["As", 0.385, 0.625, 0.2177], ["As", 0.6151, 0.375, 0.2177], ["As", 0.885, 0.125, 0.2177], ["As", 0.6151, 0.875, 0.2177], ["As", 0.885, 0.625, 0.2177], ["Ga", 0.0, 0.25, 0.1742], ["In", 0.25, 0.0, 0.1742], ["Ga", 0.0, 0.75, 0.1742], ["In", 0.25, 0.5, 0.1742], ["Ga", 0.5, 0.25, 0.1742], ["In", 0.75, 0.0, 0.1742], ["Ga", 0.5, 0.75, 0.1742], ["In", 0.75, 0.5, 0.1742], ["As", 0.1151, 0.125, 0.1306], ["As", 0.385, 0.375, 0.1306], ["As", 0.1151, 0.625, 0.1306], ["As", 0.385, 0.875, 0.1306], ["As", 0.6151, 0.125, 0.1306], ["As", 0.885, 0.375, 0.1306], ["As", 0.6151, 0.625, 0.1306], ["As", 0.885, 0.875, 0.1306], ["Ga", 0.0015, 0.0022, 0.0887], ["In", 0.2412, 0.2546, 0.0871], ["Ga", 0.9999, 0.5014, 0.087], ["In", 0.258, 0.7419, 0.0855], ["Ga", 0.5022, 0.0007, 0.0862], ["In", 0.7585, 0.2396, 0.0864], ["Ga", 0.5024, 0.5001, 0.0874], ["In", 0.7546, 0.7426, 0.0858], ["As", 0.111, 0.3806, 0.0422], ["As", 0.3768, 0.1259, 0.046], ["As", 0.1194, 0.8798, 0.047], ["As", 0.3898, 0.6145, 0.0399], ["As", 0.623, 0.374, 0.0489], ["As", 0.903, 0.1238, 0.0409], ["As", 0.6284, 0.8778, 0.0415], ["As", 0.877, 0.605, 0.0414], ["Ga", 0.0047, 0.2618, 0.9906], ["In", 0.2666, 0.9829, 0.0012], ["Ga", 0.008, 0.7392, 0.0118], ["In", 0.2802, 0.456, 0.9978], ["Ga", 0.4993, 0.2562, 0.0091], ["In", 0.8109, 0.953, 0.0025], ["Ga", 0.5196, 0.7397, 0.0025], ["In", 0.7387, 0.4704, 0.9918], ["O", 0.9542, 0.155, 0.9516], ["O", 0.907, 0.7519, 0.8616], ["Ta", 0.8542, 0.5395, 0.7186], ["O", 0.5445, 0.9114, 0.7715], ["Ta", 0.7881, 0.5966, 0.5057], ["O", 0.3616, 0.1782, 0.6478], ["O", 0.0879, 0.6363, 0.634], ["O", 0.7207, 0.1254, 0.9263], ["O", 0.0172, 0.2316, 0.7125], ["O", 0.0849, 0.0707, 0.4649], ["O", 0.539, 0.7731, 0.9468], ["O", 0.0247, 0.4612, 0.5422], ["Ta", 0.6826, 0.3082, 0.7547], ["O", 0.5043, 0.6809, 0.7246], ["O", 0.0334, 0.2351, 0.793], ["O", 0.6031, 0.6409, 0.8815], ["O", 0.5574, 0.2872, 0.7175], ["O", 0.1576, 0.2638, 0.9674], ["Ta", 0.4402, 0.7871, 0.5979], ["O", 0.2012, 0.8723, 0.8535], ["Ta", 0.8413, 0.2318, 0.9243], ["O", 0.9522, 0.4346, 0.6882], ["O", 0.5849, 0.55, 0.6614], ["O", 0.0237, 0.2435, 0.5512], ["O", 0.1079, 0.8136, 0.9195], ["O", 0.7314, 0.646, 0.7201], ["Ta", 0.6253, 0.6963, 0.6816], ["Ta", 0.388, 0.641, 0.8836], ["O", 0.7751, 0.973, 0.6182], ["O", 0.3331, 0.3331, 0.9054], ["Ta", 0.9885, 0.7616, 0.6509], ["Ta", 0.7308, 0.0715, 0.5147], ["O", 0.2988, 0.7102, 0.6077], ["O", 0.8843, 0.1141, 0.5037], ["O", 0.8516, 0.4813, 0.4627], ["O", 0.5739, 0.4215, 0.8707], ["O", 0.9479, 0.6422, 0.5083], ["Si", 0.1647, 0.7174, 0.6053], ["O", 0.9002, 0.7708, 0.7793], ["Ta", 0.3912, 0.7427, 0.4914], ["O", 0.6419, 0.6326, 0.9845], ["O", 0.5887, 0.8499, 0.5874], ["O", 0.9715, 0.3766, 0.6113], ["Ta", 0.3057, 0.3161, 0.6224], ["O", 0.5733, 0.1426, 0.9824], ["Ta", 0.4513, 0.908, 0.6787], ["O", 0.522, 0.9997, 0.9239], ["O", 0.855, 0.3312, 0.9735], ["Ta", 0.6477, 0.0002, 0.7399], ["O", 0.13, 0.6884, 0.5594], ["O", 0.4257, 0.8021, 0.8797], ["O", 0.6427, 0.142, 0.7648], ["Ta", 0.5103, 0.4951, 0.6158], ["Si", 0.9609, 0.1963, 0.7546], ["O", 0.2469, 0.4878, 0.5245], ["O", 0.432, 0.5598, 0.8385], ["O", 0.4364, 0.5362, 0.922], ["O", 0.0177, 0.3914, 0.9232], ["O", 0.8996, 0.1922, 0.6448], ["Ta", 0.9363, 0.801, 0.9145], ["Ta", 0.9044, 0.646, 0.817], ["O", 0.6997, 0.2486, 0.49], ["O", 0.9729, 0.9556, 0.9017], ["O", 0.2024, 0.4913, 0.9413], ["Ta", 0.0526, 0.196, 0.8473], ["O", 0.2084, 0.2531, 0.4943], ["O", 0.1001, 0.8736, 0.7711], ["O", 0.9237, 0.8302, 0.975], ["O", 0.755, 0.6898, 0.5526], ["O", 0.6784, 0.4776, 0.5139], ["O", 0.6777, 0.1638, 0.5564], ["Ta", 0.6698, 0.6815, 0.9299], ["O", 0.5598, 0.6798, 0.8004], ["O", 0.9144, 0.1946, 0.8729], ["Ta", 0.4134, 0.8803, 0.9296], ["O", 0.4546, 0.3587, 0.6514], ["O", 0.1346, 0.3263, 0.8613], ["Ta", 0.9464, 0.9, 0.7494], ["Ta", 0.9119, 0.4898, 0.9032], ["Ta", 0.0065, 0.3119, 0.6621], ["Si", 0.582, 0.1207, 0.9357], ["O", 0.8987, 0.7867, 0.6077], ["O", 0.486, 0.3364, 0.5273], ["O", 0.235, 0.7157, 0.4885], ["Si", 0.9546, 0.3577, 0.5647], ["O", 0.6235, 0.3959, 0.9512], ["O", 0.1171, 0.8365, 0.6243], ["O", 0.9244, 0.6505, 0.6851], ["O", 0.6177, 0.0277, 0.4783], ["O", 0.426, 0.8641, 0.4593], ["O", 0.3152, 0.7248, 0.938], ["O", 0.9966, 0.6389, 0.922], ["Ta", 0.0977, 0.5856, 0.5185], ["O", 0.6248, 0.1889, 0.6367], ["O", 0.7812, 0.933, 0.7542], ["O", 0.4087, 0.7996, 0.5416], ["O", 0.718, 0.6892, 0.4718], ["O", 0.3658, 0.864, 0.7195], ["O", 0.4146, 0.3527, 0.9771], ["O", 0.2317, 0.6302, 0.8768], ["Ta", 0.3234, 0.3532, 0.5179], ["Ta", 0.7462, 0.8213, 0.5855], ["O", 0.9744, 0.2968, 0.4649], ["Ta", 0.5063, 0.2116, 0.6722], ["O", 0.7687, 0.8033, 0.9228], ["O", 0.8701, 0.9158, 0.456], ["O", 0.5049, 0.061, 0.6979], ["Ta", 0.4713, 0.7664, 0.7677], ["O", 0.759, 0.9351, 0.5423], ["O", 0.4661, 0.6077, 0.4796], ["Ta", 0.5978, 0.5364, 0.8329], ["O", 0.0891, 0.0408, 0.8397], ["O", 0.0781, 0.6703, 0.8125], ["O", 0.7903, 0.5682, 0.9337], ["O", 0.1304, 0.6693, 0.9876], ["O", 0.4829, 0.7569, 0.6545], ["Ta", 0.4976, 0.3778, 0.9204], ["O", 0.5074, 0.6329, 0.5896], ["O", 0.6088, 0.8737, 0.6968], ["O", 0.3637, 0.3848, 0.4608], ["O", 0.1441, 0.1439, 0.8992], ["O", 0.9709, 0.8703, 0.6961], ["O", 0.9536, 0.5209, 0.8521], ["O", 0.961, 0.0584, 0.7555], ["O", 0.6096, 0.4014, 0.5893], ["O", 0.8051, 0.3723, 0.896], ["O", 0.4004, 0.8755, 0.9871], ["O", 0.9155, 0.5455, 0.7678], ["O", 0.1666, 0.322, 0.65], ["O", 0.2915, 0.2743, 0.5697], ["Ta", 0.178, 0.786, 0.8082], ["O", 0.1038, 0.5665, 0.4594], ["O", 0.8354, 0.2517, 0.7609], ["O", 0.6313, 0.4098, 0.7928], ["Ta", 0.1827, 0.3266, 0.9169], ["Ta", 0.1322, 0.9784, 0.8915], ["O", 0.7542, 0.5925, 0.8258], ["Ta", 0.7658, 0.1074, 0.6432], ["O", 0.7397, 0.0731, 0.6945], ["Ta", 0.6563, 0.3316, 0.5375], ["O", 0.3488, 0.4666, 0.6058], ["O", 0.5225, 0.2179, 0.9098], ["O", 0.3915, 0.9255, 0.6264], ["O", 0.7108, 0.7426, 0.6386], ["Ta", 0.029, 0.1893, 0.4972], ["O", 0.8218, 0.3537, 0.5533], ["O", 0.3218, 0.7432, 0.7895], ["Ta", 0.1693, 0.6576, 0.9341], ["O", 0.7446, 0.4151, 0.7187], ["O", 0.2698, 0.9684, 0.9286]]}, "definitions": "The barrier for holes is the channel's valence edge less the insulator's, and that for electrons is the insulator's conduction edge less the channel's. By our own rule, the glass's valence edge passes over one filled level for every 20 anions, which in oxides usually puts it 0.2 to 0.7 eV under the highest, and with nitrogen can put it further. Its conduction edge passes over up to as many empty levels that are spread over fewer than ten atoms.", "run_times": ["r²SCAN and HSE06 on the channel's crystal in our DFT code (8 atoms): 279 s on 16 vCPUs (AMD EPYC).", "melt, quench and vibrations of the glass with PET-MAD, 6 runs (100 atoms): 1,555 to 1,980 s each on 4 vCPUs (AMD EPYC).", "r²SCAN relaxation of the glass in our DFT code, 6 runs (100 atoms): 198 to 371 s each on 16 vCPUs (AMD EPYC, Intel Xeon).", "levels of the glass in our DFT code, once with HSE06 and twice with dielectric-dependent PBE0, 6 runs (100 atoms): 230 to 503 s each on 16 vCPUs (AMD EPYC, Intel Xeon).", "melt and quench of the insulator on the channel with PET-MAD, 10 runs (238 atoms): 548 to 1,627 s each on 16 vCPUs (AMD EPYC, Intel Xeon).", "r²SCAN relaxation of the stack in our DFT code, 10 runs (238 atoms): 249 to 848 s each on 16 vCPUs (AMD EPYC, Intel Xeon)."]}